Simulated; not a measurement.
{"formula": "Ti5Co", "space_group": "P6_3/mmc", "property": "electric field gradients and quadrupole couplings", "method": {"name": "r²SCAN", "program": "dft", "known_error": "In our tests on 74 crystals, none a known magnet or with a U, 83 quadrupole couplings lay typically 10% from the measured ones, but small ones can be far off, and in four salts with nearly degenerate d orbitals Fe's Mössbauer splittings were mostly 1.6 to 3 times too large."}, "notes": ["The gradients are for atoms at rest. Vzz is the tensor's principal value of largest size. A coupling is the size of eQVzz/h, for the isotope's tabulated quadrupole moment Q (Stone, IAEA, INDC(NDS)-0833, 2021). A site's number counts its element's sites in the structure's order.", "The gradients are those of the magnetic state, whose order, uneven filling of the orbitals or slight distortion can give a site a gradient or an asymmetry that the structure's symmetry forbids. Where it makes a site's atoms differ, the largest is given. An NQR line leaves out the hyperfine field of that order, which would split it.", "The remaining notes are on the crystal's structure and ground state.", "r²SCAN puts the magnetic metals Cr, Fe and Co too low in energy beside many of their compounds, so one that has been made can seem unstable, most of all where that element is among its competing phases."], "caution": "Some of these results are doubtful; see the notes after them.", "structure": {"cell": {"a": 5.502, "c": 7.293}, "sites": [["Ti", "4f", "1/3", "2/3", 0.0706], ["Ti", "6h", 0.8313, 0.6626, 0.25], ["Co", "2a", 0, 0, 0]], "relaxed_in": "r²SCAN", "starting_structure": "a calculated one from the Open Quantum Materials Database"}, "values": {"sites": {"Ti1": {"Vzz_1e21_V_per_m2": 1.75, "asymmetry": 0.0, "isotope": "49Ti", "quadrupole_coupling_size_MHz": 10.4, "highest_NQR_line_MHz": 2.23}, "Ti2": {"Vzz_1e21_V_per_m2": 2.0, "asymmetry": 0.2, "isotope": "49Ti", "quadrupole_coupling_size_MHz": 12.0, "highest_NQR_line_MHz": 2.55}, "Co": {"Vzz_1e21_V_per_m2": 1.98, "asymmetry": 0.0, "Vzz_axis": "along c", "isotope": "59Co", "quadrupole_coupling_size_MHz": 20.1, "highest_NQR_line_MHz": 4.31}}}, "ground_state": {"method": "r²SCAN", "program": "dft", "energy_above_hull_meV_per_atom": 100, "magnetic_order": "ferromagnetic"}, "notes_on_the_results": {"notes": ["By Löwdin's projections, Co's d orbitals hold 7.94 electrons, and dxy + dx²−y² − (dxz + dyz)/2 − dz² is −0.08, with z along the axis of Vzz. These counts move charge from anions to cations, so they compare only between sites with like neighbours, and to about 0.03 electron. A positive imbalance makes Vzz more positive, but uneven p orbitals, which aren't counted, often outweigh it.", "At Ti1 and Ti2, a coarser mesh of k-points may change the gradient by up to a quarter, or by 0.04 × 10²¹ V/m² where it is small.", "The remaining notes are on the crystal's structure and ground state.", "Another structure of this formula, one from OQMD in space group Cmcm, lies 7 meV per atom below the crystal.", "DFT often gives a metal weak moments that the real one lacks, so this one's may not be real."]}, "run_times": {"this_property": ["r²SCAN single point with electric field gradients, 2 runs (12 atoms, spin-polarised): 39 s (567 k-points) and 67 s (1,296 k-points) on 16 vCPUs (Intel Xeon).", "r²SCAN single point (12 atoms, 567 k-points, spin-polarised): 67 s on 16 vCPUs (Intel Xeon).", "Together these used 46 vCPU-minutes."]}}